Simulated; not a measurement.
{"material": "amorphous SiO₂/largely crystalline HfO₂ with an oxide layer of 75% Tm and 25% Po", "family": "dipole layers between amorphous silica and largely crystalline hafnia", "design": {"dopant": "Po", "codopant": "Tm", "share": 75}, "added_cations_1e14_per_cm2": {"Po": 1.81, "Tm": 5.44}, "method": "Learned potentials made this structure. NEP89 quenched the two films, and PET-MAD relaxed them, and then, with every mass set to 25 u, melted the middle of the stack at 5000 K, held it at 3200 K for 4.5 ps, cooled it to 1400 K in 9 ps and then to 100 K, and relaxed it. r²SCAN in our DFT code at 500 eV (PAW, Γ point, dipole correction) then relaxed it for up to 12 steps, towards 0.12 eV/Å. Atoms tagged 0 stayed where the potentials put them, and those tagged 2 moved as one body. The undoped stacks' and crystalline oxides' values were calculated beforehand in our DFT code, with the same PAW files. A threshold shift is the vacuum step of a blank, which is the same stack with a layer of HfO₂, less this stack's. The learned potential is poor for open 4f shells, so it melted Lu in place of Tm, and only the DFT relaxation tells the two apart. There Tm is trivalent, with its 4f electrons held in the core, so their levels are left out of the gap.", "check_against_measurements": "This method missed its check: for six elements, differences between mean shifts were 0.32 V off, where 0.25 was allowed and predicting no change gives 0.44. That supports a large change's direction, and not its size. The other quantities are unchecked. No measured shift was compared for Po. No measured shift was compared for Tm.", "limits": "There is no silicon channel, gate metal or fixed charge, and the layer was put at the interface by hand. The potentials have no explicit long-range electrostatics. PET-MAD's energies favour large dipoles more than r²SCAN's do, so it probably exaggerates differences between layers. The slab's free faces can set its gap. The melt's height is fixed by an assumed volume for each oxide, which the added thickness mostly repeats.", "note": "This is one small glass. Its step scatters from glass to glass by 0.6 to 1.2 V, depending on the layer, so only the mean of many is a prediction. A state's shares are as our DFT code divides it among the atoms, and another division would give other shares.", "caution": "Some of these results are doubtful; see the notes after them.", "zero_of_the_shifts": "The blank only adds HfO₂ to HfO₂, which should shift nothing, yet its vacuum step lies 0.26 ± 0.05 V from that of the stack with no layer, for an unknown cause. So the zero of these shifts is unsure by about that much, and those from the blank were mostly more negative than the measured ones.", "threshold_shift_of_all_cells_V": {"mean": -0.529, "standard_error": 0.073, "cells": 125, "mean_from_the_stack_with_no_layer": -0.262}, "r2SCAN": {"vacuum_step_hafnia_less_silica_eV": -1.821, "slab_gap_eV": 2.999, "highest_filled_state_shares": {"Si": 0.01, "O": 0.95, "Hf": 0.01, "Tm": 0.02, "Po": 0.0}, "lowest_empty_state_shares": {"Si": 0.0, "O": 0.51, "Hf": 0.04, "Tm": 0.01, "Po": 0.44}, "threshold_shift_V": 0.026, "largest_force_left_eV_per_angstrom": 0.809, "dopants": {"Po": {"effective_coordination_number": 3.36, "oxygen_bond_angstrom": 2.043, "share_of_its_oxygens_on_Si": 0.14, "share_of_its_oxygens_on_Hf": 0.57}, "Tm": {"effective_coordination_number": 5.16, "oxygen_bond_angstrom": 2.194, "share_of_its_oxygens_on_Si": 0.46, "share_of_its_oxygens_on_Hf": 0.5}}, "Si_O_Si_bridges": 42, "oxygens_on_one_Si": 12, "O_O_bonds": 0}, "structure_from_the_learned_potentials": {"cell_angstrom": [10.5, 10.5, 29.0], "elements": "Si O O Si O O Si O O O O O O O O O O O Si Si O Si O O O O Si Si O O Si O O Si Si O Si O Si Si O O O O Si Si O O O O O O O Si Si O O O Si Si Si O O Si O O O Si O O O Si O O O O Hf O O O O Hf O O O O Hf O O O O O O Hf O Hf O O Hf O O O O Hf Hf Hf Hf Hf O Hf Hf Hf Hf O Hf Hf Hf O Hf O O O O Hf O Hf O O O O O O O O O O Hf O O Hf O Hf O O O O Tm O O Tm O O Tm O Tm Po O O O O Tm O O Tm Po", "tags": "001001101000110110010000100110111011001001111000011011011100100101110101111211211112112222121222212212221121211121221122111221112212122211222112111111111111111111111", "positions_angstrom": [[9.808, 4.388, 6.001], [6.827, 3.411, 7.795], [4.209, 5.762, 17.908], [0.954, 9.727, 6.448], [6.502, 7.398, 5.452], [5.208, 5.844, 9.27], [3.006, 4.494, 9.175], [2.878, 5.903, 8.357], [8.262, 7.679, 9.787], [0.759, 0.532, 5.463], [5.803, 4.938, 6.004], [9.678, 7.114, 7.456], [3.435, 4.76, 13.467], [2.712, 1.811, 11.72], [9.866, 4.404, 7.616], [3.541, 8.268, 9.626], [0.711, 3.08, 17.056], [4.779, 7.23, 7.29], [6.358, 0.833, 6.436], [9.825, 0.295, 10.954], [8.28, 4.0, 5.607], [10.03, 7.358, 5.893], [0.396, 3.266, 5.508], [7.738, 0.859, 7.335], [9.471, 6.76, 11.834], [0.888, 8.255, 5.767], [6.811, 3.658, 6.198], [0.351, 6.444, 11.071], [2.97, 9.717, 11.59], [4.859, 0.7, 7.153], [0.068, 4.258, 9.076], [3.236, 7.156, 12.132], [8.031, 3.815, 12.656], [3.263, 0.778, 7.587], [5.771, 4.26, 8.968], [3.217, 4.798, 10.777], [3.914, 7.117, 8.633], [10.159, 9.804, 7.47], [6.543, 3.994, 11.978], [6.037, 6.415, 6.648], [4.265, 3.652, 8.614], [2.597, 2.182, 15.132], [6.38, 3.695, 10.388], [1.619, 3.734, 8.912], [2.837, 5.473, 12.185], [0.844, 1.93, 6.313], [7.196, 6.24, 7.806], [6.655, 10.052, 5.455], [10.175, 5.834, 5.326], [0.885, 0.229, 10.457], [0.179, 5.818, 9.62], [2.39, 1.992, 6.876], [1.174, 5.482, 12.114], [2.43, 0.629, 10.702], [7.415, 8.677, 5.85], [1.539, 7.956, 17.814], [9.904, 3.469, 10.272], [3.157, 0.768, 9.241], [9.21, 0.554, 7.982], [8.287, 7.394, 8.225], [1.465, 3.255, 15.548], [6.299, 2.237, 5.592], [8.869, 8.301, 5.205], [2.687, 8.235, 11.014], [10.222, 1.77, 7.513], [9.278, 9.366, 11.546], [9.634, 1.311, 12.147], [6.498, 6.744, 13.147], [7.6, 8.695, 7.492], [8.985, 0.489, 9.571], [2.43, 9.941, 7.116], [8.519, 7.983, 11.347], [0.455, 3.46, 14.312], [10.368, 6.842, 14.917], [6.181, 5.823, 19.94], [6.192, 9.118, 23.783], [6.142, 4.374, 18.214], [4.436, 0.503, 18.099], [2.694, 9.121, 23.785], [4.45, 3.259, 18.098], [9.883, 8.07, 19.653], [9.495, 9.625, 18.384], [5.688, 3.111, 13.046], [4.439, 6.715, 21.781], [2.67, 8.022, 20.069], [7.081, 1.719, 15.297], [4.437, 2.718, 23.357], [9.69, 6.679, 23.742], [0.941, 9.44, 21.972], [2.691, 3.866, 23.795], [8.091, 5.765, 18.062], [6.188, 1.425, 23.728], [2.705, 5.459, 20.041], [2.691, 0.055, 22.252], [0.933, 1.47, 21.772], [6.193, 0.056, 22.255], [4.437, 1.465, 21.772], [9.039, 4.706, 16.003], [9.692, 0.06, 22.258], [9.692, 9.123, 23.79], [9.692, 5.532, 20.127], [4.442, 9.438, 21.966], [7.941, 1.469, 21.776], [4.442, 7.972, 23.362], [0.886, 1.492, 19.672], [7.903, 1.825, 19.614], [0.938, 2.718, 23.362], [2.637, 4.337, 18.149], [6.186, 3.866, 23.785], [1.022, 6.875, 19.598], [8.146, 6.86, 19.715], [9.665, 4.224, 18.012], [7.944, 7.972, 23.362], [7.985, 0.491, 18.079], [6.189, 5.306, 22.261], [2.69, 5.307, 22.268], [4.287, 6.835, 19.654], [6.008, 4.651, 16.147], [0.942, 7.974, 23.367], [9.689, 1.427, 23.733], [4.816, 8.432, 18.607], [2.716, 0.39, 20.181], [7.611, 6.029, 14.118], [9.691, 5.309, 22.268], [7.944, 6.718, 21.78], [1.12, 8.116, 15.842], [9.591, 0.346, 20.17], [6.209, 0.375, 20.057], [7.942, 4.192, 21.975], [7.945, 9.44, 21.97], [2.961, 7.354, 15.368], [2.691, 6.679, 23.738], [6.168, 2.946, 19.863], [2.687, 1.424, 23.723], [0.94, 4.193, 21.98], [6.194, 6.676, 23.733], [6.165, 9.874, 18.184], [4.81, 0.189, 13.94], [4.436, 4.189, 21.97], [7.939, 2.72, 23.362], [9.688, 3.869, 23.794], [4.399, 1.821, 19.6], [2.433, 2.783, 19.455], [0.937, 6.72, 21.784], [7.804, 3.209, 17.995], [0.841, 5.423, 18.184], [10.061, 3.298, 12.368], [7.6, 8.508, 18.72], [6.066, 5.562, 12.147], [2.829, 9.529, 18.552], [2.474, 4.52, 16.095], [6.275, 9.52, 16.163], [4.157, 5.654, 15.415], [5.309, 7.327, 14.056], [3.778, 2.212, 13.462], [8.599, 6.743, 15.857], [1.802, 9.538, 14.732], [9.706, 8.771, 16.6], [9.815, 2.8, 19.485], [0.842, 0.098, 18.248], [3.574, 8.83, 13.953], [7.184, 7.962, 12.274], [1.16, 7.836, 10.797], [7.437, 3.737, 14.856], [6.773, 10.47, 14.492]]}, "structure_after_r2SCAN": {"cell_angstrom": [10.5, 10.5, 29.0], "elements": "Si O O Si O O Si O O O O O O O O O O O Si Si O Si O O O O Si Si O O Si O O Si Si O Si O Si Si O O O O Si Si O O O O O O O Si Si O O O Si Si Si O O Si O O O Si O O O Si O O O O Hf O O O O Hf O O O O Hf O O O O O O Hf O Hf O O Hf O O O O Hf Hf Hf Hf Hf O Hf Hf Hf Hf O Hf Hf Hf O Hf O O O O Hf O Hf O O O O O O O O O O Hf O O Hf O Hf O O O O Tm O O Tm O O Tm O Tm Po O O O O Tm O O Tm Po", "tags": "001001101000110110010000100110111011001001111000011011011100100101110101111211211112112222121222212212221121211121221122111221112212122211222112111111111111111111111", "positions_angstrom": [[9.808, 4.388, 6.001], [6.827, 3.411, 7.795], [4.13, 6.542, 17.465], [0.954, 9.727, 6.448], [6.502, 7.398, 5.452], [5.18, 5.891, 9.284], [2.982, 4.48, 9.136], [2.878, 5.903, 8.357], [8.284, 7.756, 9.752], [0.759, 0.532, 5.463], [5.803, 4.938, 6.004], [9.678, 7.114, 7.456], [3.387, 4.895, 13.363], [2.575, 1.902, 11.718], [9.866, 4.404, 7.616], [3.445, 8.363, 9.47], [0.765, 3.655, 17.218], [4.779, 7.23, 7.29], [6.358, 0.833, 6.436], [9.752, 0.362, 10.949], [8.28, 4.0, 5.607], [10.03, 7.358, 5.893], [0.396, 3.266, 5.508], [7.738, 0.859, 7.335], [9.405, 6.798, 11.766], [0.888, 8.255, 5.767], [6.811, 3.658, 6.198], [0.294, 6.499, 11.021], [2.899, 9.776, 11.483], [4.859, 0.7, 7.153], [0.058, 4.254, 9.07], [3.237, 7.205, 11.901], [7.986, 4.002, 12.725], [3.263, 0.778, 7.587], [5.771, 4.298, 8.955], [3.168, 4.768, 10.733], [3.914, 7.117, 8.633], [10.159, 9.804, 7.47], [6.514, 4.092, 11.969], [6.037, 6.415, 6.648], [4.265, 3.652, 8.614], [2.418, 2.609, 15.177], [6.499, 3.841, 10.342], [1.597, 3.714, 8.886], [2.802, 5.572, 12.06], [0.844, 1.93, 6.313], [7.196, 6.24, 7.806], [6.655, 10.052, 5.455], [10.175, 5.834, 5.326], [0.807, 0.356, 10.463], [0.166, 5.817, 9.595], [2.39, 1.992, 6.876], [1.143, 5.575, 12.078], [2.353, 0.737, 10.67], [7.415, 8.677, 5.85], [1.56, 8.745, 17.306], [9.867, 3.485, 10.271], [3.126, 0.829, 9.238], [9.21, 0.554, 7.982], [8.287, 7.394, 8.225], [1.293, 3.681, 15.558], [6.299, 2.237, 5.592], [8.869, 8.301, 5.205], [2.611, 8.302, 10.86], [10.222, 1.77, 7.513], [9.316, 9.417, 11.57], [9.431, 1.391, 12.119], [6.424, 6.946, 13.003], [7.6, 8.695, 7.492], [8.921, 0.491, 9.563], [2.43, 9.941, 7.116], [8.514, 8.071, 11.301], [0.041, 3.652, 14.508], [10.198, 7.798, 14.249], [6.03, 6.735, 19.536], [6.072, 10.036, 23.298], [6.037, 5.216, 17.826], [4.386, 1.374, 17.562], [2.574, 10.039, 23.3], [4.312, 4.08, 17.71], [9.778, 8.915, 19.131], [9.399, 10.492, 17.91], [5.568, 3.081, 12.786], [4.319, 7.634, 21.296], [2.59, 8.963, 19.582], [7.054, 2.266, 15.14], [4.317, 3.636, 22.872], [9.57, 7.598, 23.257], [0.821, 10.358, 21.487], [2.571, 4.784, 23.31], [7.821, 6.571, 17.726], [6.068, 2.343, 23.243], [2.606, 6.4, 19.602], [2.571, 0.973, 21.767], [0.813, 2.388, 21.287], [6.073, 0.974, 21.77], [4.317, 2.383, 21.287], [9.318, 5.7, 15.882], [9.572, 0.978, 21.773], [9.572, 10.041, 23.305], [9.531, 6.428, 19.651], [4.322, 10.356, 21.481], [7.821, 2.387, 21.291], [4.322, 8.89, 22.877], [0.783, 2.453, 19.094], [7.807, 2.639, 19.135], [0.818, 3.636, 22.877], [2.506, 5.113, 17.887], [6.066, 4.784, 23.3], [0.977, 7.812, 19.126], [7.971, 7.788, 19.268], [9.508, 5.233, 17.919], [7.824, 8.89, 22.878], [7.897, 1.332, 17.581], [6.069, 6.224, 21.776], [2.569, 6.225, 21.783], [4.192, 7.733, 19.159], [5.97, 5.24, 15.786], [0.821, 8.892, 22.882], [9.569, 2.345, 23.248], [4.722, 9.283, 18.046], [2.613, 1.276, 19.648], [7.628, 6.401, 13.968], [9.571, 6.228, 21.784], [7.824, 7.636, 21.295], [1.12, 8.833, 15.377], [9.496, 1.224, 19.662], [6.092, 1.234, 19.55], [7.822, 5.11, 21.49], [7.825, 10.359, 21.485], [2.718, 7.725, 14.801], [2.571, 7.597, 23.253], [6.129, 3.819, 19.38], [2.567, 2.342, 23.238], [0.82, 5.111, 21.495], [6.074, 7.594, 23.248], [6.077, 10.726, 17.585], [4.772, 0.625, 13.69], [4.316, 5.107, 21.485], [7.819, 3.638, 22.877], [9.568, 4.787, 23.309], [4.321, 2.637, 19.149], [2.415, 3.693, 19.304], [0.817, 7.639, 21.299], [7.762, 4.022, 17.41], [0.76, 6.279, 17.809], [9.97, 3.371, 12.376], [7.475, 9.404, 18.288], [5.993, 5.656, 12.147], [2.744, 10.448, 17.998], [2.206, 5.073, 15.823], [6.41, 10.098, 15.655], [4.012, 6.084, 15.13], [5.236, 7.592, 13.865], [3.611, 2.543, 13.439], [8.608, 7.599, 15.43], [2.064, 10.273, 14.508], [9.682, 9.501, 16.188], [9.604, 3.708, 19.255], [0.732, 0.92, 17.776], [3.68, 9.229, 13.611], [7.109, 8.132, 12.1], [1.077, 7.907, 10.711], [7.767, 4.299, 15.067], [6.778, 11.207, 14.016]]}, "notes_on_the_results": {"known_limit": "Where our DFT code holds a lanthanide's 4f shell in the core, it uses pslibrary's PAW files with an added f projector. That projector was set by agreement with VASP, so a repeat in VASP isn't wholly independent. "}, "run_times": ["melt and quench of 2 cells with the learned potential PET-MAD, 64 runs (165 atoms): 2,279 to 7,648 s each on 4 vCPUs (AMD EPYC, Intel Xeon).", "r²SCAN relaxation in our DFT code, 127 runs (165 atoms): 363 to 1,879 s each on 16 vCPUs (AMD EPYC, Intel Xeon).", "HSE06 single point in our DFT code, 4 runs (165 atoms): 775 to 1,304 s each on 16 vCPUs (AMD EPYC, Intel Xeon)."]}